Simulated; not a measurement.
{"formula": "SrAlSn3", "space_group": "C2/m", "property": "plasma frequency and Fermi velocity", "method": {"name": "r²SCAN", "program": "The DFT code and BoltzTraP2 26.3.1", "known_error": "In our tests on 28 metals, its plasma frequencies missed the measured ones by 13% in the median and were mostly too high, most of all in the magnets Fe and FeSn, at 1.7 and 2.6 times the measured."}, "notes": ["BoltzTraP2 interpolated the bands from 1566 irreducible k-points. The sums over the Fermi surface are at 300 K, without spin–orbit coupling. The plasma frequency is Drude's, unscreened. All electrons are taken to have one mean free path λ, which isn't calculated. Correlations that make electrons heavier are left out.", "The remaining notes are on the crystal's structure and ground state.", "r²SCAN puts grey tin, the reference for Sn, about 0.1 eV per atom too far below white tin, the metal (against the real difference in Mehl et al., arXiv:2010.07168). So a metal's formation energy can be about 0.1 eV too high for each Sn atom, as our fit to measured intermetallics also finds, with a wide scatter. That changes its energy above the hull only where elemental Sn is a competing phase."], "values": {"plasma_frequency_eV": 4.45, "rms_fermi_velocity_1e5_m_per_s": 7.66, "resistivity_times_mean_free_path_1e-16_ohm_m2": 20.9, "lowest_plasma_frequency_eV": 2.28, "highest_plasma_frequency_eV": 6.37, "resistivity_times_mean_free_path_along_best_axis_1e-16_ohm_m2": 11.3, "resistivity_times_mean_free_path_along_worst_axis_1e-16_ohm_m2": 55.7}, "structure": {"cell": {"a": 16.898, "b": 5.325, "c": 6.727, "beta": 111.55}, "sites": [["Sr", "4i", 0.1481, 0, 0.2688], ["Al", "4i", 0.4927, 0, 0.1903], ["Sn", "4i", 0.0514, 0, 0.7283], ["Sn", "4i", 0.2354, 0, 0.8446], ["Sn", "4i", 0.3695, 0, 0.4019]], "relaxed_in": "r²SCAN", "starting_structure": "a calculated one from the Alexandria database"}, "ground_state": {"method": "r²SCAN", "program": "dft", "energy_above_hull_meV_per_atom": 134, "magnetic_order": "none"}, "notes_on_the_results": {"notes": ["The plasma frequency is 6.37 eV along b, 3.70 at 31° from [101] and 2.28 at 18° from [10−1], with a root mean square of 4.45. On their own k-mesh, these sums have 0.36 states per eV and atom at the Fermi level.", "The resistivity times λ is 11.3 × 10⁻¹⁶ Ω m² along b, 26.9 at 31° from [101] and 55.7 at 18° from [10−1], with a harmonic mean of 20.9."]}, "run_times": {"this_property": ["r²SCAN single point with band energies, 7 runs (10 atoms, 200 k-points): from 13 s (bands at 88 k-points) to 56 s (bands at 1,566 k-points) on 16 vCPUs, summing to 3.6 min.", "BoltzTraP2, band interpolation and Boltzmann transport, 4 runs (10 atoms): from 4 s (6 bands, 88 irreducible k-points) to 13 s (7 bands, 1,566 irreducible k-points) on 4 vCPUs (Intel Xeon), summing to 31 s.", "Together these used 60 vCPU-minutes."]}}